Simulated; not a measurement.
{"formula": "GdFe(CN)6·4H2O", "space_group": "Cmcm", "property": "magnetic ordering temperature, exchange couplings and magnons", "method": {"name": "r²SCAN+rVV10 fit to collinear orders' energies, with a classical Monte Carlo", "program": "The DFT code and UppASD 6.0.2", "known_error": "On insulators in our tests, it came within a quarter of the measured ordering temperature for 8 of 17, and was mostly too high."}, "notes": ["These values belong to the calculated collinear order, which may well not be the real one, and another order would have others.", "The couplings are from the energies of collinear orders, with the relaxed crystal held. 13 runs were made, in cells of up to 104 atoms. The k-meshes have 16 to 32 points.", "In a ferrimagnet the Curie–Weiss temperature describes only the susceptibility far above the transition, and says little about the transition itself.", "The Curie–Weiss temperature is much rougher than an ordering temperature, and can have the wrong sign where couplings compete.", "A coupling's neighbours are the number of such pairs that an atom of its first site has, on average.", "For Cr, Mn, Fe and Ni, r²SCAN's couplings are about 1.2 to 2.2 times too strong (judging by Alaei et al., arXiv:2504.15764). Classical spins order too low, which partly hides that in the temperature.", "The remaining notes are on the crystal's structure and ground state.", "Without a U, the gap in r²SCAN+rVV10 of a compound with moments on an open d shell can be several times too narrow.", "r²SCAN+rVV10 can choose the wrong magnetic order, or give one to a crystal that really has none."], "caution": "The crystal's structure or ground state is in some doubt; see the notes after the results.", "values": {"curie_temperature_K": 6.7, "mean_field_temperature_K": 11, "curie_weiss_temperature_K": -3.5, "model_keeps_the_order": true, "magnon_bandwidth_meV": 6.7, "spin_wave_stiffness_meV_Å2": 6.8, "exchange_stiffness_pJ_per_m": 0.05, "mean_spins_with_what_they_induce_μB": {"Gd": 7.0, "Fe": 1.0}, "chief_couplings": [{"pair": "Gd–Fe", "distance_Å": 5.26, "neighbours": 2, "spins": "opposed", "J_meV": -0.15}, {"pair": "Gd–Fe", "distance_Å": 5.47, "neighbours": 4, "spins": "opposed", "J_meV": -0.73}, {"pair": "Fe–Fe", "distance_Å": 6.69, "neighbours": 2, "spins": "parallel", "J_meV": -0.45}, {"pair": "Fe–Fe", "distance_Å": 7.32, "neighbours": 4, "spins": "parallel", "J_meV": 0.05}, {"pair": "Fe–Fe", "distance_Å": 7.39, "neighbours": 2, "spins": "parallel", "J_meV": -0.11}, {"pair": "Gd–Gd", "distance_Å": 7.32, "neighbours": 4, "spins": "parallel", "J_meV": 0.0}]}, "structure": {"cell": {"a": 7.389, "b": 12.643, "c": 13.378}, "sites": [["Gd", "4c", 0, 0.3209, 0.25], ["Fe", "4a", 0, 0, 0], ["C", "8f", 0, 0.1386, 0.0538], ["C", "16h", 0.1853, 0.0456, 0.5887], ["O", "8f", 0, 0.3471, 0.6028], ["O", "8g", 0.245, 0.7081, 0.25], ["N", "8f", 0, 0.2232, 0.088], ["N", "16h", 0.1995, 0.4253, 0.1409], ["H", "8f", 0, 0.3159, 0.5362], ["H", "8f", 0, 0.423, 0.5938], ["H", "16h", 0.1719, 0.3091, 0.6912]], "relaxed_in": "r²SCAN+rVV10", "starting_structure": "a measured one from the Crystallography Open Database"}, "ground_state": {"method": "r²SCAN+rVV10", "program": "dft", "energy_above_hull_meV_per_atom": 260, "magnetic_order": "ferrimagnetic", "kind_of_order_is_decided_in_this_method": false}, "notes_on_the_results": {"notes": ["They are fitted to E = −Σ J e·e over pairs of unit vectors, so a positive J favours parallel spins. There are 7 couplings, out to 7.4 Å, which take in those of longer bonds. Of the couplings, 1 is too small to tell from none, and taken as none. The fit misses the energies by 0.00 meV per spin, where those energies span 3.2 meV per spin.", "All of one atom's couplings add up to: Gd +3.24, Fe +2.31 meV. In such a sum each counts as positive where it favours this order. In the model, parallel spins lie 3.2 meV per spin above this order, with the structure held.", "In the model this order is stable against every small turn, so no spiral, canting or other order lies lower.", "The magnons are from linear spin-wave theory without anisotropy. Their stiffness is the geometric mean of three principal values that run from 5.0 to 12 meV Å².", "With the same couplings, quantum spins that all had one S would have mean-field and Curie–Weiss temperatures (S + 1)/S times as large as these classical ones. But the model's moments differ in size, and if the real spins do too, no such factor holds.", "The remaining notes are on the crystal's structure and ground state.", "The magnetic order is undecided, since the lowest states are too close to rank with confidence.", "The gap depends on the order: in r²SCAN+rVV10 and on the same k-points, another state, with opposed spins and no net moment, has a gap that is 0.11 eV wider."]}, "run_times": {"this_property": ["r²SCAN+rVV10 single point, 13 runs (spin-polarised): from 21 s (52 atoms, 32 k-points) to 94 s (104 atoms, 16 k-points) on 16 vCPUs (AMD EPYC), summing to 11 min.", "UppASD, classical Heisenberg Monte Carlo temperature scan with the model's ground state and spin waves (4 spins and 24 couplings per cell, supercells of some thousands of spins): 20 s on 16 vCPUs (AMD EPYC).", "Together these used 3.1 vCPU-hours."]}}